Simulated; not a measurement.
{"formula": "Y3PtAu2In3", "space_group": "P-62m", "property": "optical response and colour of a metal", "method": {"name": "r²SCAN", "program": "dft", "known_error": "In our tests on 21 metals, its reflectance near 633 nm missed the measured one by 4 percentage points in the median, but by 19 to 28 in copper, TiN and AuAl₂, and in an earlier test by 38 in VN."}, "notes": ["The spectrum is that of independent particles, without local fields or spin–orbit coupling. The free electrons' damping isn't calculated, but taken as 0.1 eV. The transitions between bands are smeared by 0.1 eV, and their lifetimes, which would smooth peaks and dips, are left out.", "A reflectance is a flat surface's at normal incidence, and the colour is that of its mirror reflection in daylight. They and ε are means over polarisations. The film is free-standing and has that mean ε, and the sunlight is AM1.5G. The sphere is far smaller than the wavelength, and a value for a range is a mean over photon energy. The dip is the lowest clear local minimum from 390 to 750 nm, and its place is only rough.", "r²SCAN puts the filled d bands of Au too high, so any transitions from them begin too low, in a true metal by some tenths of an eV.", "The lowest plasmon is taken as the first energy at which ε₁ rises through zero with an ε₂ under 2, or under 5 if that zero is sharp. The strongest peak of energy loss can lie far higher. Over 8 eV ε₁ often grazes zero, so the plasmon can be many eV wide, and another zero could have counted. Its energy hasn't been tested against measurement."], "values": {"unscreened_plasma_energy_of_free_electrons_eV": 3.76, "least_unscreened_plasma_energy_over_polarisations_eV": 2.6, "polarisation_of_plasmon_and_onset": "along c", "lowest_plasmon_eV": 12.94, "interband_onset_eV": null, "reflectance_percent": {"450 nm": 50, "550 nm": 51, "633 nm": 54, "650 nm": 54}, "permittivity_at_633_nm": {"ε1": 0.87, "ε2": 21}, "dip_in_reflectance": {"wavelength_nm": 420, "reflectance_percent": 44}, "interband_ε2": {"0.5 eV": 19, "0.75 eV": 17, "1 eV": 31, "1.25 eV": 24, "1.5 eV": 21, "2 eV": 20, "3 eV": 14, "5 eV": 7.2}, "colour_CIELAB": {"L*": 77, "a*": 2, "b*": 3, "C*": 4}, "sunlight_absorbed_by_an_opaque_piece_percent": 46, "daylight_through_a_10_nm_film_percent": 25, "width_of_hyperbolic_range_eV": 0.19, "absorption_of_a_small_sphere_in_water_um2_per_um3": {"400 to 700 nm": 15, "700 to 1350 nm": 5.4}, "mean_interband_ε2_from_800_to_2500_nm": 22}, "structure": {"cell": {"a": 7.673, "c": 3.957}, "sites": [["Y", "3f", 0.4019, 0, 0], ["Pt", "1a", 0, 0, 0], ["Au", "2d", "1/3", "2/3", 0.5], ["In", "3g", 0.7449, 0, 0.5]], "relaxed_in": "r²SCAN", "starting_structure": "a calculated one from the Open Quantum Materials Database"}, "ground_state": {"method": "r²SCAN", "program": "dft", "energy_above_hull_meV_per_atom": 0, "magnetic_order": "none"}, "notes_on_the_results": {"notes": ["The free electrons' plasma energy is 3.76 eV (2.6 across c and 5.4 along c). The plasmon is given for light polarised along c, where the crystal conducts best. That polarisation's ε₁ first rises through zero at 1.34 eV, but with an ε₂ of 17 that is too damped to count as a plasmon. The lowest zero that is sharp, or has little loss, is the plasmon at 12.94 eV.", "Up to 8 eV, the mean ε₂ of the transitions between bands has a local peak of 33 at 1.1 eV. For light polarised along c, the ε₂ of the transitions between bands is already over 1 at 0.3 eV, the lowest energy that is looked at, so no onset is given. A clear window, in which it stays under 1 just above the plasmon, is looked for only where the plasmon lies under 5 eV.", "At 633 nm, by axis, ε is 3.0 + 22i across c and −3.4 + 18i along c. Depending on the polarisation, it reflects 53% across c and 56% along c, a contrast of 3 points.", "The absorption of a small sphere of it in water has no strong, clear peak between 0.5 and 5 eV, but rises to 66 μm² per μm³ by 5 eV. The sphere's plasmon needs ε₁ near −3.5 and a small ε₂.", "From 0.72 eV to 0.91 eV the crystal is hyperbolic: ε₁ is negative for one polarisation and positive for another, and in both larger in size than ε₂. The loss matters least at 0.83 eV, where ε is 27 + 23i across c and −23 + 19i along c. Its lower end is set by the positive ε₁, and just beyond it ε is 20 + 20i across c. Its upper end is set by the positive ε₁, and just beyond it ε is 30 + 31i across c."]}, "run_times": {"this_property": ["r²SCAN single point with independent-particle optics (9 atoms, 396 k-points, 144 bands, k·p interpolation between the k-points): 1.9 min on 4 vCPUs (AMD EPYC)."]}}